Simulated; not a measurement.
{"material": "CoPt₃ on GaN(000-1)", "family": "contacts to nitride semiconductors", "design": {"semiconductor": "GaN", "face": "(000-1)", "contact": "CoPt3"}, "name": "CoPt₃ on GaN(000-1)", "semiconductor": "GaN", "semiconductor_face": "(000-1)", "contact": "CoPt3", "contact_structure": "relaxed from COD 1524398", "contact_space_group": "Pm-3m", "spin": "collinear, started from parallel moments", "terminating_element": null, "segregated_element": null, "method": "Periodic cells of alternating semiconductor and contact, each with two interfaces and its own orientation of the contact, which takes the strain. The learned potential PET-MAD chose each cell's endings and arrangement. Our DFT code then relaxed all but the semiconductor's middle in r²SCAN (PAW, 480 eV). A barrier joins r²SCAN's Fermi level to the bulk's HSE06 band edges through the electrostatic potential in that middle, with spin–orbit coupling in the valence edge. It is the named face's, and the interface energy is the mean of that face's and the opposite one's. The interface energy is against the bulk semiconductor and the strained contact, whose strain energy is r²SCAN's, at the chemical potentials given, which are in the middle of any range that is left free, and against the pure element for any added atoms. What any stress in that crystal adds to their difference is taken out. The comparison with measurements doesn't test that strain energy. The interface energy with no reservoir has each cell at the potentials that favour it least, of those that the two crystals allow. A relaxation has settled once its forces are under 0.12 eV/Å and the next step promises under 0.03 eV, or once they are under 0.35 eV/Å and two steps have gained under 0.03 eV.", "check_against_measurements": {"summary": "This method failed its comparison with measurements on such contacts. Against published electron barriers of 13 contacts on GaN and AlN, it was 1.16 eV off (root mean square), though studies of n-type and p-type layers differ by more than that among themselves. Within one study, the difference between two contacts was 1.00 eV off, which is worse than the 0.42 eV of predicting none. AlGaN₂, BN, most compounds and interface energies are unchecked. That comparison came before the search was made to favour stoichiometric faces, and a rerun of most of its cases was still worse than predicting none. The calculated gaps of GaN and AlN are 3.15 and 5.61 eV, against a measured 3.43 (Liu et al., MRS Proceedings) and 6.02 (Physical Review B 82, 075208, 2010). So these values are this method's, and aren't known to be a real contact's.", "properties": {}}, "notes": ["on this polar face the barrier is rough, as the potential's slope in the semiconductor's middle is followed in a straight line to the face", "every interface is clean and at 0 K; the search lets the outer 3 to 4 Å of each crystal mix, which for a reactive metal can take up most or all of the contact, as that may be only 11 Å thick", "the search is short and can miss the lowest arrangement, and the barriers have no image lowering or band bending", "the k-mesh is shifted to leave out the zone's centre, so states at a band's very edge aren't sampled; a negative barrier means that the Fermi level lies in the band, and its size is rough", "VASP supplied the band edges' small steps from the k-mesh to the true extrema, and the spin–orbit shift", "in choosing the cells, any more or less N than a stoichiometric face has was priced at whichever end of the semiconductor's range of chemical potentials favours it least", "the search could add or remove outer atoms, so the element that meets the contact needn't be the one that usually ends this face"], "caution": "Some of these results are doubtful; see the notes after them.", "electron_barrier_eV": 0.99, "hole_barrier_eV": 2.16, "hse06_band_gap_eV": 3.15, "interface_energy_J_per_m2": 0.8, "interface_energy_with_no_reservoir_J_per_m2": 1.44, "values_are": "means over the cells", "cells_without_a_result": 0, "barrier_standard_error_eV": 0.19, "barrier_standard_error_is": "from the 0.27 eV by which such a contact's cells usually scatter", "chemical_potentials_against_the_elements_eV": {"Ga": -0.65, "N": -0.65, "Co": -0.28, "Pt": -0.09}, "cells": [{"contact_face": "(100)", "contact_strains_percent": [0.9, -2.9], "area_angstrom2": 44.0, "formula": "Co9Ga44N40Pt34", "electron_barrier_eV": 0.92, "hole_barrier_eV": 2.23, "interface_energy_J_per_m2": 0.69, "rough_electron_barrier_at_the_opposite_face_eV": 1.67, "k_mesh": [6, 4, 1], "largest_force_eV_per_angstrom": 0.063, "relaxation_settled": true, "thickest_mixed_layer_angstrom": 0.2, "contact_atoms": 43, "contact_atoms_over_3.6_angstrom_from_the_semiconductors": 30, "structure_from_the_learned_potential": {"lattice_angstrom": [[4.783, 2.761, 0.0], [-6.377, 5.523, 0.0], [2.379, -1.824, 36.573]], "species": ["Pt", "Pt", "Pt", "Co", "Co", "Co", "Pt", "Pt", "Pt", "Pt", "Pt", "Pt", "Ga", "Ga", "Ga", "Ga", "Ga", "N", "N", "N", "N", "N", "Ga", "Ga", "Ga", "Ga", "Ga", "N", "N", "N", "N", "N", "Ga", "Ga", "Ga", "Ga", "Ga", "N", "N", "N", "N", "N", "Ga", "Ga", "Ga", "Ga", "Ga", "N", "N", "N", "N", "N", "Ga", "Ga", "Ga", "Ga", "Ga", "N", "N", "N", "N", "N", "Ga", "Ga", "Ga", "Ga", "Ga", "N", "N", "N", "N", "N", "Ga", "Ga", "Ga", "Ga", "Ga", "N", "N", "N", "N", "N", "Ga", "Ga", "Ga", "Ga", "Ga", "N", "N", "N", "N", "N", "Ga", "Pt", "Ga", "Ga", "Ga", "Pt", "Pt", "Pt", "Pt", "Pt", "Pt", "Co", "Pt", "Pt", "Pt", "Co", "Co", "Pt", "Pt", "Pt", "Pt", "Pt", "Pt", "Co", "Co", "Co", "Pt", "Pt", "Pt", "Pt", "Pt", "Pt", "Pt", "Pt", "Pt"], "cartesian_positions_angstrom": [[0.28, 2.932, -15.014], [-2.341, 7.544, -15.008], [-3.463, 3.838, -15.009], [-1.033, 5.237, -15.013], [2.676, 4.311, -15.01], [-4.773, 6.146, -14.998], [-2.904, 5.689, -13.141], [2.151, 2.473, -13.126], [-1.606, 3.366, -13.124], [0.785, 4.754, -13.082], [-0.236, 1.095, -13.078], [-0.509, 7.074, -13.024], [-6.362, 5.511, -10.767], [0.003, 5.536, -10.759], [-1.592, 2.753, -10.708], [1.589, 2.76, -10.712], [-3.194, 5.514, -10.692], [3.195, 3.675, -10.062], [-1.59, 6.441, -10.055], [0.002, 3.685, -10.058], [1.591, 0.915, -10.048], [-3.189, 3.675, -10.043], [3.192, 3.676, -8.103], [-1.592, 6.441, -8.098], [0.0, 3.682, -8.1], [1.591, 0.916, -8.097], [-3.19, 3.676, -8.094], [-1.593, 2.756, -7.463], [-3.189, 5.52, -7.461], [1.594, 2.759, -7.464], [-0.001, -0.005, -7.459], [-0.002, 5.519, -7.457], [-3.188, 5.522, -5.509], [-1.593, 2.76, -5.51], [0.0, 5.521, -5.507], [0.0, -0.001, -5.508], [1.595, 2.761, -5.511], [-4.783, 6.442, -4.87], [-3.188, 3.68, -4.87], [-1.595, 6.442, -4.869], [3.188, 3.68, -4.869], [-0.0, 3.68, -4.87], [-4.783, 6.443, -2.917], [-3.188, 3.682, -2.917], [-1.594, 6.443, -2.917], [3.188, 3.682, -2.917], [0.0, 3.682, -2.917], [-3.188, 5.522, -2.277], [-1.594, 2.761, -2.277], [0.0, 5.522, -2.277], [0.0, 0.0, -2.277], [1.594, 2.761, -2.277], [-3.188, 5.522, -0.32], [-1.594, 2.761, -0.32], [0.0, 5.522, -0.32], [0.0, 0.0, -0.32], [1.594, 2.761, -0.32], [-4.783, 6.443, 0.32], [-3.188, 3.682, 0.32], [-1.594, 6.443, 0.32], [3.188, 3.682, 0.32], [0.0, 3.682, 0.32], [-4.783, 6.443, 2.277], [-3.188, 3.682, 2.277], [-1.594, 6.443, 2.277], [3.188, 3.682, 2.277], [0.0, 3.682, 2.277], [-3.188, 5.522, 2.917], [-1.594, 2.761, 2.917], [0.0, 5.522, 2.917], [0.0, 0.0, 2.917], [1.594, 2.761, 2.917], [-3.18, 5.515, 4.866], [-1.596, 2.767, 4.868], [0.007, 5.533, 4.863], [-0.005, -0.005, 4.847], [1.59, 2.772, 4.866], [-4.787, 6.432, 5.458], [-3.188, 3.681, 5.556], [-1.587, 6.443, 5.525], [3.201, 3.684, 5.505], [-0.013, 3.701, 5.506], [1.568, 0.924, 7.381], [3.196, 3.665, 7.452], [-1.576, 6.444, 7.468], [-0.005, 3.705, 7.458], [-3.183, 3.688, 7.52], [1.584, 2.762, 7.938], [-3.198, 5.561, 8.073], [-1.588, 2.748, 8.125], [-1.578, 8.262, 8.133], [0.003, 5.533, 8.195], [-3.407, 6.107, 9.911], [1.328, 2.509, 9.988], [-1.306, 2.531, 10.025], [-6.176, 5.599, 10.106], [0.072, 5.544, 10.142], [-1.826, 6.188, 11.734], [-4.267, 4.8, 11.771], [1.871, 5.274, 11.873], [3.23, 2.99, 11.906], [-0.494, 3.866, 11.934], [0.823, 1.568, 12.3], [-2.372, 4.333, 13.863], [-0.002, 5.747, 13.855], [-3.581, 6.601, 13.89], [-1.14, 2.044, 13.942], [1.346, 3.457, 13.969], [-1.323, 7.975, 13.972], [3.203, 2.944, 15.844], [-4.233, 4.792, 15.8], [-0.524, 3.871, 15.822], [1.852, 5.249, 15.83], [0.818, 1.57, 15.807], [-1.835, 6.163, 15.826], [1.339, 3.406, 17.729], [-1.31, 8.01, 17.731], [-2.376, 4.328, 17.735], [-1.043, 2.037, 17.74], [-3.705, 6.622, 17.736], [0.008, 5.712, 17.739], [3.198, 2.95, 19.637], [-4.231, 4.79, 19.641], [-0.517, 3.871, 19.669], [1.875, 5.251, 19.637], [0.807, 1.564, 19.653], [-1.844, 6.177, 19.662]]}, "structure_relaxed_in_r2scan": {"lattice_angstrom": [[4.783, 2.761, 0.0], [-6.377, 5.523, 0.0], [2.43, -1.794, 36.781]], "species": ["Pt", "Pt", "Pt", "Co", "Co", "Co", "Pt", "Pt", "Pt", "Pt", "Pt", "Pt", "Ga", "Ga", "Ga", "Ga", "Ga", "N", "N", "N", "N", "N", "Ga", "Ga", "Ga", "Ga", "Ga", "N", "N", "N", "N", "N", "Ga", "Ga", "Ga", "Ga", "Ga", "N", "N", "N", "N", "N", "Ga", "Ga", "Ga", "Ga", "Ga", "N", "N", "N", "N", "N", "Ga", "Ga", "Ga", "Ga", "Ga", "N", "N", "N", "N", "N", "Ga", "Ga", "Ga", "Ga", "Ga", "N", "N", "N", "N", "N", "Ga", "Ga", "Ga", "Ga", "Ga", "N", "N", "N", "N", "N", "Ga", "Ga", "Ga", "Ga", "Ga", "N", "N", "N", "N", "N", "Ga", "Pt", "Ga", "Ga", "Ga", "Pt", "Pt", "Pt", "Pt", "Pt", "Pt", "Co", "Pt", "Pt", "Pt", "Co", "Co", "Pt", "Pt", "Pt", "Pt", "Pt", "Pt", "Co", "Co", "Co", "Pt", "Pt", "Pt", "Pt", "Pt", "Pt", "Pt", "Pt", "Pt"], "cartesian_positions_angstrom": [[0.235, 2.906, -15.049], [-2.378, 7.519, -15.044], [-3.523, 3.799, -15.038], [-1.076, 5.214, -15.02], [2.631, 4.279, -15.026], [-4.824, 6.112, -15.016], [-2.956, 5.661, -13.154], [2.123, 2.448, -13.147], [-1.662, 3.338, -13.141], [0.735, 4.714, -13.08], [-0.27, 1.08, -13.092], [-0.561, 7.044, -13.036], [-6.354, 5.523, -10.773], [0.03, 5.548, -10.757], [-1.573, 2.773, -10.71], [1.603, 2.771, -10.723], [-3.177, 5.524, -10.691], [3.205, 3.69, -10.062], [-1.574, 6.449, -10.056], [0.019, 3.697, -10.05], [1.604, 0.924, -10.052], [-3.171, 3.689, -10.032], [3.203, 3.686, -8.106], [-1.577, 6.45, -8.101], [0.014, 3.693, -8.099], [1.602, 0.926, -8.101], [-3.177, 3.685, -8.089], [-1.579, 2.765, -7.457], [-3.176, 5.531, -7.459], [1.608, 2.767, -7.461], [0.011, 0.005, -7.458], [0.011, 5.529, -7.451], [-3.182, 5.527, -5.508], [-1.586, 2.763, -5.508], [0.006, 5.525, -5.504], [0.006, 0.003, -5.508], [1.601, 2.764, -5.51], [-4.777, 6.446, -4.868], [-3.182, 3.685, -4.867], [-1.589, 6.446, -4.866], [3.194, 3.684, -4.866], [0.007, 3.684, -4.866], [-4.783, 6.443, -2.917], [-3.188, 3.682, -2.917], [-1.594, 6.443, -2.917], [3.188, 3.682, -2.917], [0.0, 3.682, -2.917], [-3.188, 5.522, -2.277], [-1.594, 2.761, -2.277], [0.0, 5.522, -2.277], [0.0, 0.0, -2.277], [1.594, 2.761, -2.277], [-3.188, 5.522, -0.32], [-1.594, 2.761, -0.32], [0.0, 5.522, -0.32], [0.0, 0.0, -0.32], [1.594, 2.761, -0.32], [-4.783, 6.443, 0.32], [-3.188, 3.682, 0.32], [-1.594, 6.443, 0.32], [3.188, 3.682, 0.32], [0.0, 3.682, 0.32], [-4.783, 6.443, 2.277], [-3.188, 3.682, 2.277], [-1.594, 6.443, 2.277], [3.188, 3.682, 2.277], [0.0, 3.682, 2.277], [-3.188, 5.522, 2.917], [-1.594, 2.761, 2.917], [0.0, 5.522, 2.917], [0.0, 0.0, 2.917], [1.594, 2.761, 2.917], [-3.181, 5.511, 4.868], [-1.599, 2.766, 4.869], [0.006, 5.53, 4.865], [-0.006, -0.008, 4.848], [1.589, 2.77, 4.868], [-4.787, 6.431, 5.451], [-3.19, 3.679, 5.554], [-1.588, 6.441, 5.518], [3.201, 3.683, 5.496], [-0.015, 3.699, 5.5], [1.569, 0.926, 7.376], [3.197, 3.663, 7.446], [-1.577, 6.442, 7.465], [-0.006, 3.699, 7.453], [-3.186, 3.684, 7.527], [1.584, 2.763, 7.914], [-3.199, 5.56, 8.066], [-1.588, 2.744, 8.117], [-1.576, 8.264, 8.12], [-0.001, 5.526, 8.19], [-3.406, 6.1, 9.906], [1.339, 2.521, 9.979], [-1.299, 2.508, 10.024], [-6.161, 5.622, 10.097], [0.061, 5.522, 10.142], [-1.837, 6.164, 11.739], [-4.289, 4.775, 11.748], [1.866, 5.255, 11.865], [3.247, 2.976, 11.886], [-0.511, 3.857, 11.94], [0.826, 1.558, 12.285], [-2.389, 4.335, 13.829], [0.006, 5.745, 13.87], [-3.592, 6.62, 13.914], [-1.132, 2.036, 13.956], [1.36, 3.463, 13.931], [-1.329, 7.962, 13.945], [3.208, 2.948, 15.895], [-4.233, 4.793, 15.855], [-0.522, 3.87, 15.858], [1.856, 5.258, 15.885], [0.823, 1.571, 15.855], [-1.834, 6.16, 15.884], [1.333, 3.409, 17.818], [-1.304, 8.011, 17.819], [-2.376, 4.329, 17.833], [-1.031, 2.034, 17.827], [-3.709, 6.629, 17.83], [0.005, 5.701, 17.829], [3.204, 2.949, 19.768], [-4.242, 4.788, 19.768], [-0.518, 3.868, 19.813], [1.877, 5.248, 19.75], [0.808, 1.569, 19.792], [-1.848, 6.169, 19.788]]}}, {"contact_face": "(111)", "contact_strains_percent": [0.9, 0.9], "area_angstrom2": 26.4, "formula": "Co6Ga27N24Pt21", "electron_barrier_eV": 1.06, "hole_barrier_eV": 2.09, "interface_energy_J_per_m2": 0.92, "rough_electron_barrier_at_the_opposite_face_eV": 1.54, "k_mesh": [6, 6, 1], "largest_force_eV_per_angstrom": 0.065, "relaxation_settled": true, "thickest_mixed_layer_angstrom": 2.2, "contact_atoms": 27, "contact_atoms_over_3.6_angstrom_from_the_semiconductors": 16, "structure_from_the_learned_potential": {"lattice_angstrom": [[4.783, 2.761, 0.0], [-4.783, 2.761, 0.0], [-2.262, 1.089, 38.071]], "species": ["Co", "Pt", "Pt", "Pt", "Pt", "Pt", "Pt", "Ga", "Ga", "Ga", "N", "N", "N", "Ga", "Ga", "Ga", "N", "N", "N", "Ga", "Ga", "Ga", "N", "N", "N", "Ga", "Ga", "Ga", "N", "N", "N", "Ga", "Ga", "Ga", "N", "N", "N", "Ga", "Ga", "Ga", "N", "N", "N", "Ga", "Ga", "Ga", "N", "N", "N", "Ga", "Ga", "Ga", "N", "N", "N", "Ga", "Ga", "Pt", "Pt", "Pt", "Co", "Ga", "Pt", "Pt", "Pt", "Co", "Co", "Pt", "Pt", "Pt", "Co", "Pt", "Pt", "Pt", "Co", "Pt", "Pt", "Pt"], "cartesian_positions_angstrom": [[-3.288, 2.699, -15.263], [-0.873, 4.114, -15.253], [1.487, 2.784, -15.244], [-0.107, 0.145, -13.174], [-2.462, 1.495, -13.1], [2.31, 1.455, -13.043], [-0.088, 2.816, -12.993], [-1.589, 2.759, -10.752], [1.584, 2.751, -10.75], [0.006, -0.004, -10.69], [-1.602, 0.915, -10.064], [0.004, 3.681, -10.048], [-3.182, 3.674, -10.049], [-1.599, 0.918, -8.1], [0.001, 3.676, -8.092], [1.598, 0.918, -8.092], [-0.002, -0.002, -7.465], [1.594, 2.757, -7.459], [-1.594, 2.756, -7.46], [-1.594, 2.76, -5.507], [-0.0, -0.001, -5.509], [1.595, 2.76, -5.506], [-3.189, 3.68, -4.871], [3.189, 3.68, -4.87], [-0.0, 3.68, -4.871], [-3.188, 3.682, -2.917], [3.188, 3.682, -2.917], [0.0, 3.682, -2.917], [-1.594, 2.761, -2.277], [0.0, 0.0, -2.277], [1.594, 2.761, -2.277], [-1.594, 2.761, -0.32], [0.0, 0.0, -0.32], [1.594, 2.761, -0.32], [-3.188, 3.682, 0.32], [3.188, 3.682, 0.32], [0.0, 3.682, 0.32], [-3.188, 3.682, 2.277], [3.188, 3.682, 2.277], [0.0, 3.682, 2.277], [-1.594, 2.761, 2.917], [0.0, 0.0, 2.917], [1.594, 2.761, 2.917], [-1.597, 2.765, 4.862], [0.003, 0.005, 4.861], [1.596, 2.763, 4.868], [-3.189, 3.681, 5.522], [3.195, 3.687, 5.504], [-0.006, 3.687, 5.5], [0.008, 3.672, 7.444], [1.593, 0.934, 7.477], [3.183, 3.669, 7.451], [1.59, 2.761, 8.052], [-1.586, 2.763, 8.101], [-0.006, 5.52, 8.107], [-1.649, 2.568, 10.018], [0.08, 5.3, 10.023], [1.631, 3.342, 10.104], [-0.806, 1.045, 11.918], [-0.822, 3.826, 11.934], [-3.188, 2.368, 12.064], [1.669, 2.224, 12.251], [0.806, 3.726, 14.175], [0.766, 0.956, 14.21], [-1.592, 2.368, 14.215], [3.218, 2.359, 14.269], [-0.024, 2.359, 16.387], [-2.409, 3.731, 16.395], [-0.003, 5.104, 16.433], [2.384, 3.73, 16.385], [-3.21, 2.358, 18.594], [-0.83, 0.973, 18.581], [1.564, 2.349, 18.549], [-0.84, 3.729, 18.579], [3.192, 2.399, 20.798], [0.808, 3.775, 20.709], [-1.623, 2.34, 20.811], [0.785, 0.947, 20.79]]}, "structure_relaxed_in_r2scan": {"lattice_angstrom": [[4.783, 2.761, 0.0], [-4.783, 2.761, 0.0], [-2.339, 1.005, 38.322]], "species": ["Co", "Pt", "Pt", "Pt", "Pt", "Pt", "Pt", "Ga", "Ga", "Ga", "N", "N", "N", "Ga", "Ga", "Ga", "N", "N", "N", "Ga", "Ga", "Ga", "N", "N", "N", "Ga", "Ga", "Ga", "N", "N", "N", "Ga", "Ga", "Ga", "N", "N", "N", "Ga", "Ga", "Ga", "N", "N", "N", "Ga", "Ga", "Ga", "N", "N", "N", "Ga", "Ga", "Ga", "N", "N", "N", "Ga", "Ga", "Pt", "Pt", "Pt", "Co", "Ga", "Pt", "Pt", "Pt", "Co", "Co", "Pt", "Pt", "Pt", "Co", "Pt", "Pt", "Pt", "Co", "Pt", "Pt", "Pt"], "cartesian_positions_angstrom": [[-3.221, 2.72, -15.298], [-0.824, 4.139, -15.269], [1.542, 2.785, -15.263], [-0.076, 0.118, -13.135], [-2.437, 1.472, -13.084], [2.338, 1.44, -13.03], [-0.066, 2.784, -13.031], [-1.607, 2.771, -10.78], [1.573, 2.747, -10.777], [-0.007, -0.0, -10.659], [-1.622, 0.923, -10.067], [-0.008, 3.676, -10.05], [-3.194, 3.68, -10.034], [-1.612, 0.923, -8.106], [-0.007, 3.673, -8.097], [1.593, 0.922, -8.089], [-0.012, -0.001, -7.466], [1.587, 2.761, -7.453], [-1.6, 2.758, -7.454], [-1.598, 2.759, -5.505], [-0.006, -0.001, -5.511], [1.59, 2.761, -5.504], [-3.193, 3.68, -4.869], [3.185, 3.68, -4.867], [-0.004, 3.682, -4.868], [-3.188, 3.682, -2.917], [3.188, 3.682, -2.917], [0.0, 3.682, -2.917], [-1.594, 2.761, -2.277], [0.0, 0.0, -2.277], [1.594, 2.761, -2.277], [-1.594, 2.761, -0.32], [0.0, 0.0, -0.32], [1.594, 2.761, -0.32], [-3.188, 3.682, 0.32], [3.188, 3.682, 0.32], [0.0, 3.682, 0.32], [-3.188, 3.682, 2.277], [3.188, 3.682, 2.277], [0.0, 3.682, 2.277], [-1.594, 2.761, 2.917], [0.0, 0.0, 2.917], [1.594, 2.761, 2.917], [-1.598, 2.765, 4.861], [0.008, 0.006, 4.859], [1.598, 2.757, 4.868], [-3.187, 3.679, 5.527], [3.199, 3.686, 5.49], [-0.003, 3.687, 5.481], [0.017, 3.673, 7.419], [1.597, 0.934, 7.492], [3.186, 3.669, 7.434], [1.594, 2.777, 8.028], [-1.572, 2.762, 8.084], [-0.008, 5.513, 8.1], [-1.55, 2.532, 9.992], [-0.025, 5.207, 10.006], [1.679, 3.318, 10.101], [-0.779, 1.061, 11.905], [-0.916, 3.832, 11.968], [-3.216, 2.352, 12.091], [1.554, 2.273, 12.278], [0.787, 3.748, 14.239], [0.766, 0.971, 14.267], [-1.603, 2.378, 14.258], [3.232, 2.382, 14.321], [-0.008, 2.372, 16.508], [-2.398, 3.755, 16.486], [0.015, 5.132, 16.524], [2.397, 3.751, 16.47], [-3.186, 2.353, 18.713], [-0.815, 0.977, 18.716], [1.583, 2.372, 18.684], [-0.815, 3.747, 18.71], [3.198, 2.365, 20.952], [0.818, 3.74, 20.904], [-1.6, 2.332, 20.957], [0.819, 0.935, 20.937]]}}], "notes_on_the_results": {"notes": ["in 1 of its 2 cells the two crystals have mixed, so the interface isn't abrupt: the barrier there is that of the mixed layer found, and not of the contact's own crystal and face, and the interface energy includes the heat of that reaction, as far as this thin cell and short search let it go", "the search could add or remove atoms at the chemical potentials given, as if from a reservoir, and the interface energy includes what that gained; had the two crystals been their only source, with pure elements left over, the same cells would give 1.44 J/m², or less if those elements reacted in turn", "the learned potential has no spin; in r²SCAN the moments were started parallel, and some may have turned over; no other start was tried, though another order may lie lower, and the real crystal may be antiferromagnetic or nonmagnetic"]}, "run_times": ["structure search with the learned potential PET-MAD, 2 runs (78 to 127 atoms): 440 to 651 s each on 16 vCPUs (AMD EPYC).", "r²SCAN relaxation in our DFT code, 2 runs (78 to 127 atoms): 900 to 1,077 s each on 16 vCPUs (Intel Xeon).", "r²SCAN single point in our DFT code (127 atoms): 11,108 s on 16 vCPUs (Intel Xeon).", "r²SCAN single point in our DFT code (78 atoms): 910 s on 16 vCPUs (Intel Xeon).", "r²SCAN relaxation of the bulk contact, strained and unstrained, in our DFT code, 2 runs (4 atoms): 55 to 63 s each on 4 vCPUs (AMD EPYC)."]}